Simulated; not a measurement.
{"formula": "Ba2NiRuO6", "space_group": "Fm-3m", "property": "Bader charges", "method": {"name": "r²SCAN+U (U = 2.4 eV on Ni), with Bader's analysis of the density", "program": "our DFT code", "known_error": "In our tests on over 100 crystals, our DFT code's and VASP's mean charges of an element differed by 0.01 e in the median, and by about 0.3 e at most, in perchlorates, where our DFT code's match a calculation with all the electrons."}, "notes": ["A Bader charge is not an oxidation state: in a salt it's usually smaller, and in an alloy it also counts how the atoms share the space.", "Our own script averages the atoms' charges, and gives any maximum of the density on a bond between two like atoms of a non-metal or metalloid to those atoms.", "Electrons between the atoms, as in an electride, count as an atom's unless the density has a maximum there.", "The remaining notes are on the crystal's structure and ground state.", "r²SCAN+U can choose the wrong magnetic order, or give one to a crystal that really has none."], "caution": "The crystal's structure or ground state is in some doubt; see the notes after the results.", "structure": {"cell": {"a": 8.025}, "sites": [["Ba", "8c", 0.25, 0.25, 0.25], ["Ni", "4a", 0, 0, 0], ["Ru", "4b", 0.5, 0.5, 0.5], ["O", "24e", 0.2597, 0, 0]], "relaxed_in": "r²SCAN+U (U = 2.4 eV on Ni)", "starting_structure": "a calculated one from the Alexandria database"}, "values": {"mean_charges_e": {"Ba": 1.6, "Ni": 1.4, "Ru": 2.19, "O": -1.13}, "mean_basin_volumes_Å3": {"Ba": 20.6, "Ni": 8.6, "Ru": 9.2, "O": 11.7}}, "ground_state": {"method": "r²SCAN+U", "program": "our DFT code", "energy_above_hull_meV_per_atom": 21, "magnetic_order": "ferromagnetic"}, "notes_on_the_results": {"notes": ["The remaining notes are on the crystal's structure and ground state.", "Learned potentials relaxed some other structures of this formula and put them higher, and DFT didn't calculate them, so one may still be lower.", "The Ru ions lie on a symmetry axis and, by a rough count from the net moment, may have their d level partly filled. Uniform strains that split it led to no clearly lower state, but no run started from a Jahn–Teller distortion that alternates from ion to ion. So r²SCAN+U could have missed a gap that needs such a distortion, or an order of the orbitals or charges.", "The crystal comes out as a metal with its U, which suits insulators: a U favours moments, and an order of charges or orbitals that would open a gap can be missed.", "The ground state leaves out spin–orbit coupling, which is strong on Ru, and can change or remove the moments, and with them the order and any gap."]}, "run_times": {"this_property": ["Our DFT code, r²SCAN+U single point with Bader charges (10 atoms, 864 k-points, spin-polarised): 69 s on 4 vCPUs (Intel Xeon)."]}}